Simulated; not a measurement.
{"formula": "Sr3Ca2Al9", "space_group": "R-3m", "property": "plasma frequency and Fermi velocity", "method": {"name": "r²SCAN", "program": "The DFT code and BoltzTraP2 26.3.1", "known_error": "In our tests on 28 metals, its plasma frequencies missed the measured ones by 13% in the median and were mostly too high, most of all in the magnets Fe and FeSn, at 1.7 and 2.6 times the measured."}, "notes": ["BoltzTraP2 interpolated the bands from 564 irreducible k-points. The sums over the Fermi surface are at 300 K, without spin–orbit coupling. The plasma frequency is Drude's, unscreened. All electrons are taken to have one mean free path λ, which isn't calculated. Correlations that make electrons heavier are left out."], "values": {"plasma_frequency_eV": 3.22, "rms_fermi_velocity_1e5_m_per_s": 4.99, "resistivity_times_mean_free_path_1e-16_ohm_m2": 26.0, "lowest_plasma_frequency_eV": 1.46, "highest_plasma_frequency_eV": 3.8, "resistivity_times_mean_free_path_along_best_axis_1e-16_ohm_m2": 19.3, "resistivity_times_mean_free_path_along_worst_axis_1e-16_ohm_m2": 85.1}, "structure": {"cell": {"a": 5.783, "c": 34.896}, "sites": [["Sr", "3a", 0, 0, 0], ["Sr", "6c", 0, 0, 0.1835], ["Ca", "6c", 0, 0, 0.2823], ["Al", "3b", 0, 0, 0.5], ["Al", "6c", 0, 0, 0.373], ["Al", "18h", 0.1633, 0.8367, 0.0989]], "relaxed_in": "r²SCAN", "starting_structure": "a calculated one, made by putting other elements into a structure from the Materials Project or the Crystallography Open Database and relaxing it with the learned potential PET-OMat"}, "ground_state": {"method": "r²SCAN", "program": "dft", "energy_above_hull_meV_per_atom": 15, "magnetic_order": "none"}, "notes_on_the_results": {"notes": ["The plasma frequency is 3.80 eV in the ab plane and 1.46 along c, with a root mean square of 3.22. On their own k-mesh, these sums have 0.38 states per eV and atom at the Fermi level.", "The resistivity times λ is 19.3 × 10⁻¹⁶ Ω m² in the ab plane and 85.1 along c, with a harmonic mean of 26.0."]}, "run_times": {"this_property": ["r²SCAN single point with band energies, 7 runs (14 atoms, 196 k-points): from 9 s (bands at 35 k-points) to 26 s (bands at 564 k-points) on 16 vCPUs (AMD EPYC), summing to 2.0 min.", "BoltzTraP2, band interpolation and Boltzmann transport, 4 runs (14 atoms, 7 bands): from 4 s (35 irreducible k-points) to 6 s (564 irreducible k-points) on 4 vCPUs (AMD EPYC), summing to 18 s.", "Together these used 33 vCPU-minutes."]}}